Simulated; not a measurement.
{"formula": "Sr2IrO4", "space_group": "I4/mmm", "property": "plasma frequency and Fermi velocity", "method": {"name": "r²SCAN", "program": "The DFT code and BoltzTraP2 26.3.1", "known_error": "In our tests on 28 metals, its plasma frequencies missed the measured ones by 13% in the median and were mostly too high, most of all in the magnets Fe and FeSn, at 1.7 and 2.6 times the measured."}, "notes": ["BoltzTraP2 interpolated the bands from 525 irreducible k-points. The sums over the Fermi surface are at 300 K, without spin–orbit coupling. The plasma frequency is Drude's, unscreened. All electrons are taken to have one mean free path λ, which isn't calculated. Correlations that make electrons heavier are left out.", "These are the figures of the magnetic order that is given, and can change much with that order.", "The remaining notes are on the crystal's structure and ground state.", "A real form can lie above another if it is made at high pressure or temperature. DFT can also misrank two forms, as r²SCAN puts rutile above anatase, and hcp Co above bcc.", "Without a U, r²SCAN can turn an insulating oxide or halide with moments into a metal.", "The magnetic orders were compared without spin–orbit coupling, which is strong on Ir, and can change which is lowest.", "r²SCAN can give a metal moments that are too large, or that the real one lacks, and can choose the wrong order."], "caution": "The crystal's structure or ground state is in some doubt; see the notes after the results.", "structure": {"cell": {"a": 3.911, "c": 12.667}, "sites": [["Sr", "4e", 0, 0, 0.3538], ["Ir", "2a", 0, 0, 0], ["O", "4c", 0, 0.5, 0], ["O", "4e", 0, 0, 0.1626]], "relaxed_in": "r²SCAN", "starting_structure": "a calculated one from the Materials Project"}, "values": {"plasma_frequency_eV": 2.67, "rms_fermi_velocity_1e5_m_per_s": 3.52, "resistivity_times_mean_free_path_1e-16_ohm_m2": 26.0, "lowest_plasma_frequency_eV": 0.2, "highest_plasma_frequency_eV": 3.27, "resistivity_times_mean_free_path_along_best_axis_1e-16_ohm_m2": 17.4, "resistivity_times_mean_free_path_along_worst_axis_1e-16_ohm_m2": null, "spin_polarisation_of_current_percent": -88}, "ground_state": {"method": "r²SCAN", "program": "dft", "energy_above_hull_meV_per_atom": 26, "magnetic_order": "ferromagnetic", "kind_of_order_is_decided_in_this_method": false}, "notes_on_the_results": {"notes": ["The plasma frequency is 3.27 eV in the ab plane and 0.20 along c, with a root mean square of 2.67.", "The resistivity times λ is 17.4 × 10⁻¹⁶ Ω m² in the ab plane and 3800 along c, with a harmonic mean of 26.0. A product of over 999 isn't given as a value, since it is only rough, and the k-mesh's noise can make it far too low.", "The mean plasma frequency is 0.67 eV for the majority spin and 2.59 eV for the minority spin, which add in squares. In these sums the two spins have 0.05 and 0.26 states per eV and atom, with root-mean-square velocities of 2.26 and 3.70 × 10⁵ m/s. With one relaxation time, the current's spin polarisation is 88%, in favour of the minority spin.", "The remaining notes are on the crystal's structure and ground state.", "Another structure of this formula, a measured one (COD 1521812) in space group I4_1/acd, lies 19 meV per atom below the crystal.", "The magnetic order is undecided, since the lowest states are too close to rank with confidence.", "Spin–orbit coupling takes the ground state's density of states at the Fermi level from 0.30 to 0.36 per eV per atom.", "Spin–orbit coupling takes the ground state's largest spin moment from 0.42 to 0.14 μB."]}, "run_times": {"this_property": ["r²SCAN single point with band energies, 5 runs (7 atoms, 972 k-points, spin-polarised): from 10 s (bands at 320 k-points) to 22 s (bands at 210 k-points) on 16 vCPUs, summing to 71 s.", "BoltzTraP2, band interpolation and Boltzmann transport, 3 runs (7 atoms, 8 bands): from 4 s (87 irreducible k-points) to 5 s (525 irreducible k-points) on 4 vCPUs (AMD EPYC), summing to 13 s.", "Together these used 20 vCPU-minutes."]}}